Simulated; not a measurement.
{"formula": "Sr3PdIn3Sn2", "space_group": "P-62m", "property": "Mössbauer parameters", "of": {"nucleus": "119Sn"}, "method": {"name": "r²SCAN", "program": "dft", "known_error": "In our tests its isomer shifts missed 27 measured ones by 0.12 mm/s on average, and its splittings were typically a quarter off, and too large for tin(II)."}, "notes": ["The parameters are for atoms at rest. Velocities are for the γ ray of 23.87 keV. The splitting has the sign of eQVzz, for the excited level's tabulated quadrupole moment Q of −132 mb (Stone, IAEA, INDC(NDS)-0833, 2021).", "The isomer shift is against CaSnO₃ or SnO₂, from the density at the nucleus by a straight line that is fitted to the measured shifts of 27 sites. How well it ranks similar crystals hasn't been tested.", "Spin–orbit coupling is left out, which can move the gradients at and beside In and Sn. In our tests it moved some heavy elements' by next to nothing, and Bi's in Bi₂Se₃ by over half."], "structure": {"cell": {"a": 7.792, "c": 4.803}, "sites": [["Sr", "3f", 0.4055, 0, 0], ["Pd", "1a", 0, 0, 0], ["In", "3g", 0.7705, 0, 0.5], ["Sn", "2d", "1/3", "2/3", 0.5]], "relaxed_in": "r²SCAN", "starting_structure": "a calculated one from the Alexandria database"}, "values": {"sites": {"Sn": {"isomer_shift_mm_per_s": 2.07, "quadrupole_splitting_mm_per_s": 2.19, "Vzz_1e21_V_per_m2": -26.5, "asymmetry": 0, "Vzz_axis": "along c"}}}, "ground_state": {"method": "r²SCAN", "program": "dft", "energy_above_hull_meV_per_atom": 33, "magnetic_order": "none"}, "notes_on_the_results": {"notes": ["By Löwdin's projections, Sn's valence shell holds 1.29 s and 2.92 p electrons, of which the p orbital along the axis of Vzz holds 1.21 electrons, and the two across it 0.86 each on average. These counts move charge from anions to cations, so they compare only between sites with like neighbours, and to about 0.03 electron. In our tests such counts followed large changes of a gradient, but not always those of about 10%. In a few test crystals an s electron was worth about +3.6 mm/s of shift, and a p electron −0.4."]}, "run_times": {"this_property": ["r²SCAN single point with electric field gradients (9 atoms, 2,057 k-points): 23 s on 16 vCPUs (AMD EPYC).", "r²SCAN single point with electric field gradients (9 atoms, 832 k-points): 42 s on 4 vCPUs (AMD EPYC).", "r²SCAN single point (9 atoms, 539 k-points): 39 s on 4 vCPUs (AMD EPYC).", "Together these used 12 vCPU-minutes."]}}